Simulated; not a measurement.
{"material": "amorphous SiO₂/largely crystalline HfO₂ with an oxide layer of Li, at 10.9×10¹⁴ cations/cm²", "family": "thinner and thicker dipole layers between amorphous silica and largely crystalline hafnia", "design": {"dopant": "Li", "codopant": null, "share": 50, "cations": 12}, "added_cations_1e14_per_cm2": {"Li": 10.88}, "method": "Learned potentials made this structure. NEP89 quenched the two films, and PET-MAD relaxed them, and then, with every mass set to 25 u, melted the middle of the stack at 5000 K, held it at 3200 K for 4.5 ps, cooled it to 1400 K in 9 ps and then to 100 K, and relaxed it. r²SCAN at 500 eV (PAW, Γ point, dipole correction) then relaxed it for up to 12 steps, towards 0.12 eV/Å. Atoms tagged 0 stayed where the potentials put them, and those tagged 2 moved as one body. The undoped stacks' and crystalline oxides' values were calculated beforehand in the DFT code, with the same PAW files. A threshold shift is the vacuum step of a blank, which is the same stack with a layer of HfO₂, less this stack's. The blank's layer has as many cations as this one. What HSE06 adds to the blank is taken from a blank with eight. No cell was tested for whether bonds still join the silica to the hafnia.", "check_against_measurements": "At this dose the method failed its check. With La, Al and Y, mean shifts from the blank were 0.37 V off, where predicting no shift gives 0.29, though the three came out in the measured order. From the stack with no layer, which wasn't the check's zero, they were 0.20 V off. The measured values were interpolated or scaled from other doses, and the other elements and quantities are unchecked at this one. No measured shift was compared for Li.", "limits": "There is no silicon channel, gate metal or fixed charge, and the layer was put at the interface by hand. The potentials have no explicit long-range electrostatics. PET-MAD's energies favour large dipoles more than r²SCAN's do, so it probably exaggerates differences between layers. The slab's free faces can set its gap. The melt's height is fixed by an assumed volume for each oxide, which the added thickness mostly repeats.", "note": "This is one small glass. Its step scatters from glass to glass by 0.6 to 1.2 V, depending on the layer, so only the mean of many is a prediction. A state's shares are as the DFT code divides it among the atoms, and another division would give other shares.", "zero_of_the_shifts": "The blank only adds HfO₂ to HfO₂, which should shift nothing, yet its vacuum step lies 0.41 ± 0.05 V from that of the stack with no layer, for an unknown cause. So the zero of these shifts is unsure by about that much, and those from the blank were mostly more negative than the measured ones.", "threshold_shift_of_all_cells_V": {"mean": -1.073, "standard_error": 0.085, "cells": 125, "mean_from_the_stack_with_no_layer": -0.671}, "r2SCAN": {"vacuum_step_hafnia_less_silica_eV": -0.61, "slab_gap_eV": 4.288, "highest_filled_state_shares": {"O": 0.95, "Si": 0.0, "Hf": 0.05, "Li": 0.0}, "lowest_empty_state_shares": {"O": 0.45, "Si": 0.01, "Hf": 0.5, "Li": 0.04}, "threshold_shift_V": -1.435, "largest_force_left_eV_per_angstrom": 0.09, "dopants": {"Li": {"effective_coordination_number": 3.05, "oxygen_bond_angstrom": 1.956, "share_of_its_oxygens_on_Si": 0.56, "share_of_its_oxygens_on_Hf": 0.59}}, "Si_O_Si_bridges": 40, "oxygens_on_one_Si": 16, "O_O_bonds": 0}, "structure_from_the_learned_potentials": {"cell_angstrom": [10.5, 10.5, 28.0], "elements": "O O O O Si O O Si O O O Si O O Si O O Si O O O O O O O O O O Si O Si O Si O O Si O Si O O O O Si O Si O O Si O O Si Si Si O O Si O O O O O Si Si O Si Si O Si Si Si O O O O O O O O O O Hf Hf Hf Hf Hf O Hf O O Hf Hf O O O O O O O O Hf O O O Hf Hf O Hf O O Hf Hf O Hf O O Hf O O O O O O Hf O O Hf Hf Hf O O Hf Hf Hf O Hf O O O O O O O O O Li Li Li Li Li Li O Li Li O O O Li Li O O Li Li", "tags": "010000101011000010001100101101100111011101101010101010001111111000110110212121212221211122121222221122121221111222212111122112112111222211111221111111111111111111", "positions_angstrom": [[1.927, 1.31, 7.732], [5.857, 8.804, 16.234], [3.949, 4.829, 5.96], [0.362, 1.265, 5.611], [1.901, 1.433, 6.099], [4.692, 8.739, 5.476], [4.457, 9.546, 14.186], [2.369, 4.428, 6.09], [1.734, 2.979, 12.32], [0.579, 6.617, 7.534], [0.795, 5.653, 12.14], [4.614, 8.318, 15.296], [9.398, 4.539, 7.312], [5.057, 4.369, 8.161], [8.849, 8.543, 6.156], [2.846, 0.21, 5.584], [1.075, 8.054, 10.974], [0.757, 1.27, 8.848], [10.086, 7.746, 5.435], [2.122, 8.178, 5.955], [8.431, 8.665, 12.641], [9.042, 6.388, 11.027], [7.41, 8.107, 5.523], [7.438, 3.297, 8.537], [5.767, 3.837, 10.652], [5.612, 6.641, 6.77], [4.73, 7.923, 9.567], [3.23, 6.75, 11.851], [5.364, 5.053, 6.73], [9.585, 3.817, 11.825], [6.09, 4.427, 12.129], [6.166, 9.104, 7.594], [8.04, 3.655, 7.06], [2.777, 4.426, 10.386], [0.109, 5.118, 9.616], [7.563, 9.415, 11.513], [9.86, 1.13, 8.044], [1.341, 9.696, 11.144], [3.222, 1.831, 10.352], [0.818, 2.517, 9.856], [2.357, 2.89, 5.537], [6.111, 9.406, 12.302], [7.496, 6.605, 10.634], [6.804, 4.389, 6.249], [2.161, 3.018, 10.725], [1.598, 4.3, 7.546], [2.984, 9.861, 11.232], [5.981, 8.136, 6.287], [4.743, 1.002, 12.286], [1.528, 5.65, 5.336], [4.047, 0.575, 10.865], [9.491, 1.085, 6.456], [6.307, 4.264, 9.203], [8.904, 10.156, 6.005], [3.611, 9.394, 7.782], [0.962, 7.053, 6.017], [4.744, 4.718, 12.997], [8.072, 0.23, 10.842], [7.36, 8.199, 10.372], [0.846, 10.378, 9.744], [7.033, 5.726, 9.364], [5.464, 10.498, 13.348], [4.814, 5.36, 14.53], [8.875, 8.168, 7.73], [4.966, 9.235, 8.673], [0.256, 5.11, 8.05], [5.244, 6.959, 14.5], [10.088, 5.157, 11.141], [3.306, 9.262, 6.183], [1.714, 7.042, 12.14], [5.064, 0.048, 9.689], [8.444, 2.309, 6.236], [2.631, 6.663, 22.602], [9.76, 2.634, 18.388], [2.627, 1.414, 22.605], [7.259, 2.406, 16.496], [6.129, 9.103, 22.661], [9.07, 4.213, 14.867], [4.376, 1.453, 20.651], [2.184, 2.824, 18.144], [9.63, 5.292, 21.131], [4.379, 2.706, 22.235], [0.88, 7.955, 22.232], [6.271, 4.068, 17.163], [7.878, 7.956, 22.232], [0.542, 10.077, 12.472], [0.91, 1.343, 18.52], [8.133, 0.134, 17.11], [7.878, 1.456, 20.65], [0.879, 2.705, 22.233], [0.731, 6.741, 18.501], [2.63, 9.104, 22.664], [1.368, 7.604, 13.619], [0.881, 4.177, 20.844], [0.875, 1.455, 20.649], [2.63, 3.855, 22.662], [9.628, 6.66, 22.603], [7.876, 6.706, 20.648], [3.256, 8.135, 16.067], [9.876, 9.461, 17.27], [6.127, 6.662, 22.603], [9.629, 3.851, 22.656], [9.047, 7.028, 14.567], [2.632, 0.042, 21.136], [10.101, 8.622, 13.674], [6.129, 1.413, 22.605], [6.129, 5.292, 21.132], [6.454, 0.793, 14.401], [9.763, 5.468, 19.071], [6.17, 0.184, 16.616], [0.266, 3.398, 13.66], [7.879, 9.429, 20.845], [6.129, 0.042, 21.135], [9.63, 9.1, 22.656], [6.13, 3.854, 22.659], [7.778, 2.66, 14.51], [4.377, 6.703, 20.646], [4.439, 1.126, 16.771], [6.378, 3.009, 18.85], [9.882, 9.613, 15.258], [7.548, 5.552, 17.238], [4.379, 4.177, 20.845], [4.379, 7.954, 22.233], [9.657, 0.127, 19.049], [6.697, 5.975, 11.941], [7.88, 2.706, 22.233], [4.231, 1.918, 18.538], [2.379, 4.368, 16.806], [4.379, 9.427, 20.846], [5.999, 4.431, 15.143], [8.036, 1.65, 18.553], [9.222, 5.895, 16.109], [9.631, 0.042, 21.133], [0.883, 9.428, 20.846], [2.63, 5.292, 21.132], [7.879, 4.178, 20.844], [1.333, 3.392, 15.306], [6.06, 0.471, 18.717], [4.314, 3.877, 17.454], [9.524, 1.856, 13.937], [0.76, 5.809, 16.556], [9.629, 1.41, 22.605], [0.878, 6.703, 20.648], [0.818, 0.406, 16.836], [4.374, 8.178, 11.374], [0.19, 0.807, 15.142], [0.4, 4.005, 18.977], [2.121, 6.938, 15.28], [8.742, 1.939, 11.288], [3.611, 6.148, 9.957], [2.216, 5.408, 18.687], [10.336, 7.954, 8.826], [2.537, 9.499, 17.29], [1.068, 8.625, 18.11], [3.379, 5.295, 15.239], [2.75, 0.447, 19.006], [7.846, 9.29, 8.751], [7.336, 7.298, 13.676], [7.038, 3.339, 12.81], [9.351, 7.51, 17.45], [8.216, 6.568, 18.741], [3.062, 4.841, 12.155]]}, "structure_after_r2SCAN": {"cell_angstrom": [10.5, 10.5, 28.0], "elements": "O O O O Si O O Si O O O Si O O Si O O Si O O O O O O O O O O Si O Si O Si O O Si O Si O O O O Si O Si O O Si O O Si Si Si O O Si O O O O O Si Si O Si Si O Si Si Si O O O O O O O O O O Hf Hf Hf Hf Hf O Hf O O Hf Hf O O O O O O O O Hf O O O Hf Hf O Hf O O Hf Hf O Hf O O Hf O O O O O O Hf O O Hf Hf Hf O O Hf Hf Hf O Hf O O O O O O O O O Li Li Li Li Li Li O Li Li O O O Li Li O O Li Li", "tags": "010000101011000010001100101101100111011101101010101010001111111000110110212121212221211122121222221122121221111222212111122112112111222211111221111111111111111111", "positions_angstrom": [[1.927, 1.31, 7.732], [5.994, 9.11, 16.037], [3.949, 4.829, 5.96], [0.362, 1.265, 5.611], [1.901, 1.433, 6.099], [4.692, 8.739, 5.476], [4.536, 9.974, 14.067], [2.369, 4.428, 6.09], [1.851, 3.142, 12.214], [0.579, 6.617, 7.534], [0.753, 5.759, 12.143], [4.702, 8.711, 15.119], [9.398, 4.539, 7.312], [5.057, 4.369, 8.161], [8.849, 8.543, 6.156], [2.846, 0.21, 5.584], [1.129, 8.143, 10.979], [0.757, 1.27, 8.848], [10.086, 7.746, 5.435], [2.122, 8.178, 5.955], [8.539, 8.778, 12.491], [9.094, 6.527, 10.83], [7.41, 8.107, 5.523], [7.438, 3.297, 8.537], [5.83, 3.935, 10.674], [5.612, 6.641, 6.77], [4.735, 7.943, 9.588], [3.245, 6.775, 11.796], [5.364, 5.053, 6.73], [9.576, 3.927, 11.768], [6.172, 4.589, 12.126], [6.166, 9.104, 7.594], [8.04, 3.655, 7.06], [2.815, 4.508, 10.234], [0.178, 5.133, 9.613], [7.662, 9.542, 11.386], [9.86, 1.13, 8.044], [1.441, 9.78, 11.129], [3.234, 1.898, 10.218], [0.801, 2.534, 9.847], [2.357, 2.89, 5.537], [6.25, 9.653, 12.22], [7.515, 6.72, 10.522], [6.804, 4.389, 6.249], [2.201, 3.108, 10.606], [1.598, 4.3, 7.546], [3.08, 9.968, 11.214], [5.981, 8.136, 6.287], [4.877, 1.248, 12.109], [1.528, 5.65, 5.336], [4.111, 0.694, 10.773], [9.491, 1.085, 6.456], [6.324, 4.304, 9.195], [8.904, 10.156, 6.005], [3.611, 9.394, 7.782], [0.962, 7.053, 6.017], [4.812, 4.941, 12.949], [8.237, 0.296, 10.643], [7.361, 8.314, 10.278], [0.897, 10.403, 9.732], [7.041, 5.779, 9.294], [5.623, 10.803, 13.206], [4.892, 5.806, 14.375], [8.875, 8.168, 7.73], [4.966, 9.235, 8.673], [0.256, 5.11, 8.05], [5.246, 7.412, 14.179], [10.073, 5.261, 11.092], [3.306, 9.262, 6.183], [1.752, 7.105, 12.123], [5.101, 0.092, 9.616], [8.444, 2.309, 6.236], [2.823, 7.088, 22.396], [9.914, 3.02, 18.158], [2.819, 1.838, 22.399], [7.387, 2.767, 16.311], [6.321, 9.528, 22.455], [9.269, 4.444, 14.801], [4.568, 1.878, 20.445], [2.318, 3.236, 18.009], [9.822, 5.717, 20.925], [4.571, 3.131, 22.029], [1.072, 8.38, 22.027], [6.426, 4.44, 16.971], [8.07, 8.381, 22.026], [0.66, 10.228, 12.444], [1.089, 1.707, 18.293], [8.301, 0.514, 16.885], [8.07, 1.881, 20.444], [1.071, 3.13, 22.028], [0.944, 7.152, 18.328], [2.822, 9.528, 22.458], [1.442, 7.721, 13.58], [1.073, 4.602, 20.639], [1.067, 1.879, 20.443], [2.822, 4.279, 22.456], [9.82, 7.085, 22.397], [8.068, 7.13, 20.442], [3.374, 8.525, 15.934], [10.039, 9.838, 17.081], [6.319, 7.087, 22.397], [9.821, 4.276, 22.45], [9.108, 7.218, 14.501], [2.824, 0.467, 20.93], [10.17, 8.736, 13.58], [6.321, 1.838, 22.399], [6.321, 5.717, 20.926], [6.664, 1.039, 14.242], [9.972, 5.866, 18.849], [6.328, 0.484, 16.459], [0.461, 3.706, 13.589], [8.071, 9.853, 20.639], [6.321, 0.467, 20.929], [9.822, 9.525, 22.45], [6.322, 4.279, 22.454], [8.084, 2.827, 14.405], [4.569, 7.128, 20.44], [4.635, 1.485, 16.585], [6.506, 3.343, 18.656], [10.032, 9.842, 15.076], [7.742, 5.857, 17.212], [4.571, 4.601, 20.639], [4.571, 8.379, 22.027], [9.826, 0.53, 18.839], [6.792, 6.116, 11.871], [8.072, 3.131, 22.027], [4.431, 2.305, 18.344], [2.566, 4.762, 16.685], [4.571, 9.851, 20.64], [6.152, 5.095, 15.065], [8.206, 2.036, 18.347], [9.39, 6.151, 16.082], [9.823, 0.466, 20.927], [1.075, 9.853, 20.64], [2.822, 5.716, 20.926], [8.071, 4.603, 20.638], [1.575, 3.767, 15.161], [6.245, 0.804, 18.541], [4.476, 4.214, 17.27], [9.824, 2.077, 13.836], [0.944, 6.167, 16.419], [9.822, 1.834, 22.4], [1.07, 7.128, 20.442], [0.961, 0.792, 16.593], [4.413, 8.238, 11.408], [0.579, 0.873, 14.748], [0.562, 4.353, 18.801], [2.242, 7.276, 15.227], [9.128, 1.953, 11.129], [3.633, 6.268, 9.9], [2.471, 5.862, 18.526], [10.229, 7.845, 8.921], [2.735, 9.896, 17.18], [1.228, 9.049, 17.943], [3.493, 5.743, 15.132], [2.928, 0.832, 18.789], [7.906, 9.446, 8.692], [7.392, 7.508, 13.642], [7.104, 3.555, 12.88], [9.53, 7.886, 17.265], [8.395, 7.008, 18.58], [3.189, 4.863, 12.026]]}, "run_times": ["melt and quench of 2 cells with the learned potential PET-MAD, 64 runs (162 atoms): 2,382 to 5,534 s each on 4 vCPUs (AMD EPYC, Intel Xeon).", "r²SCAN relaxation, 125 runs (162 atoms): 84 to 815 s each on 16 vCPUs (AMD EPYC, Intel Xeon).", "HSE06 single point, 4 runs (162 atoms): 413 to 590 s each on 16 vCPUs (AMD EPYC)."]}